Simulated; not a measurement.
{"formula": "NbMnIr6", "space_group": "P-6m2", "property": "Mössbauer parameters", "of": {"nucleus": "193Ir"}, "method": {"name": "r²SCAN", "program": "dft", "known_error": "These runs use the DFT code's usual PAW data, as the ground state did."}, "notes": ["The hyperfine field rests on the calculated magnetic order, leaves out its orbital and dipolar parts, which can be as large, and isn't given as a value. It has hardly been tested at this nucleus, and may be several times off.", "Spin–orbit coupling is left out, which can move the gradients at and beside Ir. In our tests it moved some heavy elements' by next to nothing, and Bi's in Bi₂Se₃ by over half.", "The gradients are those of the magnetic state, whose order, uneven filling of the orbitals or slight distortion can give a site a gradient or an asymmetry that the structure's symmetry forbids.", "Where the asymmetry is near 1, the signs and Vzz's axis say little.", "A range runs over a site's atoms, which the magnetic state makes differ.", "The remaining notes are on the crystal's structure and ground state.", "r²SCAN can give a metal moments that are too large, or that the real one lacks, and can choose the wrong order."], "caution": "Some of these results are doubtful; see the notes after them.", "structure": {"cell": {"a": 5.508, "c": 4.398}, "sites": [["Nb", "1a", 0, 0, 0], ["Mn", "1d", "1/3", "2/3", 0.5], ["Ir", "3j", 0.4978, 0.5022, 0], ["Ir", "3k", 0.8297, 0.1703, 0.5]], "relaxed_in": "r²SCAN", "starting_structure": "a calculated one from the Open Quantum Materials Database"}, "values": {"sites": {"Ir1": {"isomer_shift_mm_per_s": 0.55, "quadrupole_splitting_mm_per_s": {"from": -0.31, "to": 0.26}, "Vzz_1e21_V_per_m2": {"from": -1.85, "to": 1.55}, "asymmetry": {"from": 0.76, "to": 0.8}, "Vzz_axis": "at right angles to c", "contact_hyperfine_field_T": null}, "Ir2": {"isomer_shift_mm_per_s": 0.4, "quadrupole_splitting_mm_per_s": {"from": -0.97, "to": 1.26}, "Vzz_1e21_V_per_m2": {"from": -6.11, "to": 7.28}, "asymmetry": {"from": 0.4, "to": 0.87}, "contact_hyperfine_field_T": null}}, "mean_isomer_shift_mm_per_s": 0.47}, "ground_state": {"method": "r²SCAN", "program": "dft", "energy_above_hull_meV_per_atom": 47, "magnetic_order": "antiferromagnetic"}, "notes_on_the_results": {"notes": ["The parameters are for atoms at rest. Velocities are for the γ ray of 73 keV. The splitting has the sign of eQVzz, for the ground level's tabulated quadrupole moment Q of +751 mb (Stone, IAEA, INDC(NDS)-0833, 2021). A site's number counts its element's sites in the structure's order.", "At Ir1, a coarser mesh of k-points changes the quadrupole splitting by 0.04 mm/s.", "At Ir1 the calculation gives a contact hyperfine field of size 25.0 to 28.7 T.", "At Ir2 the calculation gives a contact hyperfine field of size 4.0 to 29.1 T.", "By Löwdin's projections in the DFT code, Ir1's d orbitals hold 7.91 electrons, and dxy + dx²−y² − (dxz + dyz)/2 − dz² is −0.02, with z along the axis of Vzz; Ir2's d orbitals hold 7.90 electrons, and dxy + dx²−y² − (dxz + dyz)/2 − dz² is −0.06, with z along the axis of Vzz. These counts move charge from anions to cations, so they compare only between sites with like neighbours, and to about 0.03 electron. A positive imbalance makes Vzz more positive, but uneven p orbitals, which aren't counted, often outweigh it.", "The isomer shift is against Ir metal, from the density at the nucleus by a straight line that is fitted to the measured shifts of 7 sites. So few sites make the known error itself unsure, and five of them are complex ions, which we calculated in salts of our own choice.", "The remaining notes are on the crystal's structure and ground state.", "A non-collinear magnetic order, of which none was calculated, is likely to be lower."]}, "run_times": {"this_property": ["r²SCAN single point with electric field gradients (16 atoms, 800 k-points, spin-polarised): 1.8 min on 16 vCPUs (Intel Xeon).", "r²SCAN single point with electric field gradients on a coarser k-mesh as a check (16 atoms, 378 k-points, spin-polarised): 39 s on 16 vCPUs (Intel Xeon).", "r²SCAN single point (16 atoms, 378 k-points, spin-polarised): 1.9 min on 16 vCPUs (AMD EPYC).", "Together these used 70 vCPU-minutes."]}}